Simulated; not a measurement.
{"formula": "TaV3C", "space_group": "Pnma", "property": "Bader charges", "method": {"name": "r²SCAN, with Bader's analysis of the density", "program": "our DFT code", "known_error": "In our tests on over 100 crystals, our DFT code's and VASP's mean charges of an element differed by 0.01 e in the median, and by about 0.3 e at most, in perchlorates, where our DFT code's match a calculation with all the electrons."}, "notes": ["Sites are numbered by element in the order of the structure's list, and are given only where an element's atoms differ by 0.05 e or more.", "A Bader charge is not an oxidation state: in a salt it's usually smaller, and in an alloy it also counts how the atoms share the space.", "Our own script averages the atoms' charges, and gives any maximum of the density on a bond between two like atoms of a non-metal or metalloid to those atoms.", "Electrons between the atoms, as in an electride, count as an atom's unless the density has a maximum there.", "The values leave out spin–orbit coupling."], "values": {"mean_charges_e": {"Ta": 0.47, "V": 0.48, "C": -1.9}, "charges_of_unlike_sites_e": {"V1": 0.57, "V2": 0.46, "V3": 0.4}, "mean_basin_volumes_Å3": {"Ta": 16.9, "V": 11.0, "C": 10.8}}, "structure": {"cell": {"a": 7.712, "b": 3.065, "c": 10.259}, "sites": [["Ta", "4c", 0.1698, 0.25, 0.0187], ["V", "4c", 0.0453, 0.25, 0.4195], ["V", "4c", 0.3438, 0.25, 0.2815], ["V", "4c", 0.4031, 0.25, 0.7329], ["C", "4c", 0.1447, 0.25, 0.6295]], "relaxed_in": "r²SCAN", "starting_structure": "a calculated one from the Alexandria database"}, "ground_state": {"method": "r²SCAN", "program": "our DFT code", "energy_above_hull_meV_per_atom": 41, "magnetic_order": "none"}, "run_times": {"this_property": ["Our DFT code, r²SCAN single point with Bader charges (20 atoms, 390 k-points): 39 s on 16 vCPUs (AMD EPYC)."]}}